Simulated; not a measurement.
{"formula": "Cu2GaSe2S", "space_group": "Cc", "property": "surface energy and work function", "of": {"face": "(0 1 0)", "terminations": ["GaSeS, with Cu at 0.12 Å beneath it as cut", "CuSe, with CuSe at 0.18 Å beneath it as cut"]}, "method": {"name": "r²SCAN on a slab", "program": "dft", "known_error": "In our r²SCAN tests, work functions were 0.2 eV too low on average and up to 0.7 (37 faces of 16 crystals), and five elements' mean surface energies within 21% of measurement; compounds' are untested."}, "notes": ["The surface stress is rough: in our test on one face of a metal, it went from 0.8 to 1.9 N/m with the mesh and the thickness.", "The cut breaks 4.8 Cu–Se (2.39 to 2.42 Å), 2.4 Cu–S (2.25 Å) and 2.4 Ga–Se (2.41 Å) bonds per nm², for the two new faces together.", "The slab's two sides differ, so its energy and stress are their means, and any pair of numbers is in the order of the terminations.", "The slab is bare and stoichiometric. A learned potential (PET-OMat) chose its cut and starting positions, from which r²SCAN relaxed it, with its middle held. A reconstruction may have been missed, and no other thickness was tried."], "values": {"mean_surface_energy_J_per_m2": 0.48, "work_function_eV": [5.32, 5.63], "mean_tensile_surface_stress_averaged_over_directions_N_per_m": 0.3, "outer_atoms_move_out_from_slab_middle_A": [{"Ga": -0.55, "Se": 0.08, "S": 0.2}, {"Se": 0.17, "Cu": -0.58}]}, "structure": {"cell": {"a": 6.703, "b": 11.556, "c": 6.662, "beta": 110.13}, "sites": [["Cu", "4a", 0, 0.0747, 0], ["Cu", "4a", 0.017, 0.2398, 0.5215], ["Ga", "4a", 0.0344, 0.4133, 0.0265], ["Se", "4a", 0.388, 0.0853, 0.1368], ["Se", "4a", 0.3929, 0.2557, 0.6416], ["S", "4a", 0.3959, 0.4179, 0.141]], "relaxed_in": "r²SCAN", "starting_structure": "a calculated one from the Open Quantum Materials Database", "slab": {"atoms": 24, "thickness_A": 11.6, "surface_cell": {"a": 6.66, "b": 6.7, "gamma": 69.9}}}, "ground_state": {"method": "r²SCAN", "program": "dft", "energy_above_hull_meV_per_atom": 0, "magnetic_order": "none"}, "notes_on_the_results": {"notes": ["Another cut of this face gives 0.54 J/m²."]}, "run_times": {"this_property": ["The learned potential PET-OMat, first guess at the structure, which DFT may not use (12 atoms): 12 s on 4 vCPUs (Intel Xeon).", "The learned potential PET-OMat, screening and relaxations of candidate slabs, 3 runs (at most 112 atoms): from 54 s (1 face) to 7.7 min (14 faces) on 16 vCPUs, summing to 9.8 min.", "r²SCAN relaxation in a fixed cell, 5 runs (cell with vacuum): from 78 s (24 atoms, 36 k-points, 5 steps) to 5.7 min (48 atoms, 18 k-points, 8 steps) on 16 vCPUs (Intel Xeon), summing to 13 min.", "r²SCAN single point, 9 runs: from 64 s (12 atoms, 891 k-points) to 8.3 min (48 atoms, 45 k-points, cell with vacuum) on 16 vCPUs (Intel Xeon), summing to 28 min.", "Together these used 13 vCPU-hours.", "These runs were for 5 cuts of its faces together."]}}